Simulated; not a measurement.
{"formula": "La3Pd2Ge3", "space_group": "Cmcm", "property": "orbital make-up of the electronic states", "method": {"name": "r²SCAN, with Löwdin's projections of the states", "program": "our DFT code", "known_error": "In our tests on 61 crystals, our DFT code and VASP agreed within 0.05 eV on a centre and 1 point on a share nine times in ten, but another choice of orbitals often changes a share by 10 to 60% of itself, and typically moves a centre by 0.1 eV, or by 0.3 for an early metal's d and 0.7 for a metal's p."}, "notes": ["Our DFT code projects the states on free atoms' orbitals, made orthogonal by Löwdin's method, and our own script averages over energy, so counts and shares are approximate.", "A shell's centre is the mean energy of the middle 80% of its filled states, over all its element's atoms, and its marks are the means around their 10% and 90% points. Its count includes its share of the bonds, so a formally empty shell has one too.", "Energies are from the Fermi level, and states are counted down to −12 eV, or −17 for La 5d, Ge 4s and Ge 4p. A shell may have gaps between its marks, so its centre is a mean and needn't be a level. Weight in a distant band can pull a mark far out, and the centre too.", "Densities of states are of both spins, and are converged to about 5%, except beside narrow peaks and in dips. Those at the Fermi level are averaged over about 0.1 eV, so beside a steep edge they take in its tail.", "The rest of the states lies in shells that aren't named, such as most elements' outer s, or in no orbital, as between the atoms. Most metals' empty p shells aren't projected on, so their neighbours' counts and shares take in part of that weight.", "The d shell of La is wide enough to take in part of the neighbours' states, so its weight in the filled states and at the Fermi level can be too high.", "The f shell of La is empty in the free atom, so its count is mixed in from other states, and its weight in the filled states and at the Fermi level depends much on the projection."], "values": {"filled_shells": {"La 5d": {"electrons_per_atom": 2.0, "centre_eV": -2.22, "lower_mark_eV": -6.7, "upper_mark_eV": -0.3}, "La 4f": {"electrons_per_atom": 0.2, "centre_eV": -1.53, "lower_mark_eV": -4.4, "upper_mark_eV": -0.2}, "Pd 4d": {"electrons_per_atom": 9.2, "centre_eV": -3.28, "lower_mark_eV": -4.0, "upper_mark_eV": -2.0}, "Ge 4s": {"electrons_per_atom": 1.4, "centre_eV": -8.28, "lower_mark_eV": -9.8, "upper_mark_eV": -4.6}, "Ge 4p": {"electrons_per_atom": 3.0, "centre_eV": -2.1, "lower_mark_eV": -4.6, "upper_mark_eV": -0.4}}, "states_at_the_fermi_level_per_eV_per_atom": 0.43, "mean_states_per_eV_per_atom_in_ranges_from_the_fermi_level": {"−1.5 to 0 eV": 0.73, "−0.3 to 0 eV": 0.68, "0 to 0.3 eV": 0.28, "0 to 1.5 eV": 0.54}, "shares_at_the_fermi_level_percent": {"Ge 4p": 42, "La 5d": 33, "Pd 4d": 12, "La 4f": 6, "Ge 4s": 1, "the rest": 6}, "states_at_the_fermi_level_per_eV_per_atom_of_its_element": {"La 5d": 0.37, "La 4f": 0.069, "Pd 4d": 0.21, "Ge 4s": 0.009, "Ge 4p": 0.48}}, "structure": {"cell": {"a": 4.383, "b": 11.16, "c": 15.781}, "sites": [["La", "4c", 0, 0.0895, 0.25], ["La", "8f", 0, 0.3637, 0.0942], ["Pd", "8f", 0, 0.3463, 0.6193], ["Ge", "4c", 0, 0.8014, 0.25], ["Ge", "8f", 0, 0.0861, 0.0496]], "relaxed_in": "r²SCAN", "starting_structure": "a calculated one from the Alexandria database"}, "ground_state": {"method": "r²SCAN", "program": "our DFT code", "energy_above_hull_meV_per_atom": 0, "magnetic_order": "none"}, "notes_on_the_results": {"notes": ["Within 1.5 eV of the Fermi level the density of states, per eV and atom and averaged over about 0.1 eV, is highest (1.02) at +1.05 eV. It stays above half of that from +0.53 to +1.33 eV. Within 1.5 eV of the Fermi level it is lowest (0.23) at +0.30 eV."]}, "run_times": {"this_property": ["Our DFT code, r²SCAN single point with density of states (16 atoms, 243 k-points, 1,280-point k-mesh for the density of states): 77 s on 16 vCPUs (AMD EPYC)."]}}